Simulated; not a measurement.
{"formula": "Tl3Ce2NpS6", "space_group": "C2/m", "property": "magnetic ordering temperature, exchange couplings and magnons", "method": {"name": "r²SCAN+rVV10 fit to collinear orders' energies, with a classical Monte Carlo", "program": "The DFT code and UppASD 6.0.2", "known_error": "Our tests had too few crystals with such spins to give its error."}, "notes": ["These values belong to the calculated collinear order, which may well not be the real one, and another order would have others.", "Because of the f moments of Ce and Np, none of the figures below is given as a value.", "The Curie–Weiss temperature is much rougher than an ordering temperature, and can have the wrong sign where couplings compete.", "The remaining notes are on the crystal's structure and ground state.", "r²SCAN leaves the 4f electron of trivalent Ce at the Fermi level, which can make an insulator a metal. A partly filled 4f shell has several states in r²SCAN, and a calculation can end in one that is up to 0.1 eV per atom above the lowest.", "A partly filled 5f shell has several states in r²SCAN, and a calculation can end in one that is up to 0.1 eV per atom above the lowest, with another gap and another ranking of the magnetic orders.", "The ground state's moments on neptunium are the spins alone, without the orbital moments that spin–orbit coupling brings. The real moments on neptunium, and their order, may be quite different, or they may vanish.", "r²SCAN puts the filled 5f levels of neptunium too high and the empty ones too low, so the real gap may be much wider than r²SCAN's.", "With spin–orbit coupling a gap in r²SCAN+rVV10 is usually too narrow, so it needn't be nearer the real one than the gap without.", "r²SCAN+rVV10 can choose the wrong magnetic order, or give one to a crystal that really has none."], "caution": "Some of these results are doubtful; see the notes after them.", "values": {"curie_temperature_K": null}, "structure": {"cell": {"a": 7.224, "b": 12.511, "c": 7.762, "beta": 108.07}, "sites": [["Tl", "2a", 0, 0, 0], ["Tl", "4g", 0, 0.3327, 0], ["Ce", "4h", 0, 0.1666, 0.5], ["Np", "2d", 0, 0.5, 0.5], ["S", "4i", 0.2402, 0, 0.7062], ["S", "8j", 0.2325, 0.3357, 0.7046]], "relaxed_in": "r²SCAN+rVV10", "starting_structure": "a calculated one from the Alexandria database"}, "ground_state": {"method": "r²SCAN+rVV10", "program": "dft", "energy_above_hull_meV_per_atom": 2, "magnetic_order": "ferromagnetic", "kind_of_order_is_decided_in_this_method": false}, "notes_on_the_results": {"notes": ["The couplings are from the energies of collinear orders, with the relaxed crystal held. 16 runs were made, in cells of up to 24 atoms, of which 2 are left out, for moments that changed their sizes or directions. The k-meshes have 30 to 63 points.", "They are fitted to E = −Σ J e·e over pairs of unit vectors, so a positive J favours parallel spins. There are 8 couplings, out to 7.8 Å, which take in those of longer bonds. Of the couplings, 1 is too small to tell from none, and taken as none. The fit has no separate term for 4 bonds within that reach, the shortest at 7.22 Å, so their couplings are either missing or taken in by others. The fit misses the energies by 0.37 meV per spin, where those energies span 83 meV per spin. The spins are Ce 1.0 and Np 4.0 μB, by the orders' net moments. Spin–orbit coupling is left out, and the functional describes the f moments of Ce and Np badly, so what follows may be far from the truth.", "The chief couplings in meV, each with the first atom's number of such neighbours: Ce–Ce +59.0 (1 at 4.17 Å), +29.5 (2 at 4.17 Å), −29.6 (2 at 7.22 Å), +14.8 (4 at 7.22 Å); Ce–Np +2.0 (1 at 4.17 Å), +1.7 (2 at 4.17 Å); Np–Np −59.3 (4 at 7.22 Å).", "All of one atom's couplings add up to: Ce +124, Np −226 meV.", "Cooled in UppASD, the model ends in a spiral or canted state, 84 meV per spin below this order. That gain is 96.0% of the cooled state's energy. In that state the Np–Np pairs at 7.22 Å that are parallel in this order have a mean cosine of −1.00, and the Ce–Ce pairs at 7.22 Å that are parallel in this order have a mean cosine of +0.10.", "In a classical Monte Carlo (UppASD) the cooled state orders at 400 K, against 918 K in mean field. That state isn't the collinear order that was calculated. In one direction its order has next to no stiffness, since its layers or chains are hardly coupled or since couplings cancel, and a lone layer or chain of such spins never quite orders. So the Monte Carlo's figure is only an estimate: the temperature at which the order spreads across the finite sample that was simulated, or across one of its layers. Whether and where the real crystal orders would depend on its anisotropy and on quantum fluctuations, which are left out. The Curie–Weiss temperature is −746 K for these classical spins.", "The fit has strong couplings of opposite signs at about 7.2 Å. They may stand in for a longer bond that it lacks, in which case its ordering temperature and magnons may be far off.", "With the same couplings, quantum spins that all had one S would have mean-field and Curie–Weiss temperatures (S + 1)/S times as large as these classical ones. But the model's moments differ in size, and if the real spins do too, no such factor holds.", "The remaining notes are on the crystal's structure and ground state.", "The magnetic order is undecided, since the lowest states are too close to rank with confidence."]}, "run_times": {"this_property": ["r²SCAN+rVV10 single point, 16 runs (spin-polarised): from 41 s (12 atoms, 63 k-points) to 19 min (24 atoms, 32 k-points) on 16 vCPUs, summing to 97 min.", "r²SCAN+rVV10 single point, with its SCF unconverged (12 atoms, 63 k-points, spin-polarised): 5.2 min on 16 vCPUs (Intel Xeon).", "UppASD, classical Heisenberg Monte Carlo temperature scan with the model's ground state (3 spins and 17 couplings per cell, supercells of some thousands of spins): 53 s on 16 vCPUs (AMD EPYC).", "Together these used 27 vCPU-hours."]}}